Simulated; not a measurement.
{"series": "GaN with n Nd on cation sites, in a cell of 48 formula units, stress-free", "what_changes": "the number n", "about": "These values are gathered from the members' own records, and the series may have further members that aren't given here. A pair of members is compared in the methods that have both. The methods disagree on it if two put it in opposite orders, each by more than any stated margin, and it's otherwise too close to tell if one is within that margin. Signs are counted likewise. A percentage is null where the mean size is within the margin. Agreement between methods doesn't show that they're right.", "quantities": [{"quantity": "the rock salt phase's energy over the wurtzite phase's, in meV per formula unit", "methods_and_checks": ["DFT, from structures that the learned potential PET-MAD proposed. Each semilocal functional has its own relaxations, and any other method is a single point on those of r²SCAN+rVV10. Rock salt's cations are always quasi-random. The nearest checks against measurements follow, for r²SCAN+rVV10. The dopant's share past which rock salt is lower than wurtzite, against where it first appears in films: 33% off on 4 values (mark 25%). This missed our marks. It's 49% against 35 to 40% in AlScN, 37% against 58% in ZnMgO, and 19% against 30% in AlCrN."], "members": [{"member": "n = 0 (Ga48N48)", "r²SCAN+rVV10": 891.3, "r²SCAN": 947.1, "PBEsol": 860.5, "LDA": 880.6, "HSE06": 955.1, "RPA@r²SCAN": 882.7}, {"member": "n = 2 (Ga46Nd2N48)", "r²SCAN+rVV10": 847.3, "r²SCAN": 901.7, "PBEsol": 802.6, "LDA": 822.8, "HSE06": 910.5}, {"member": "n = 4 (Ga44Nd4N48)", "note": "No value, as the rock salt phase distorted past our own limit of 0.40 Å rms."}, {"member": "n = 8 (Ga40Nd8N48)", "note": "No value, as the rock salt phase distorted past our own limit of 0.40 Å rms."}, {"member": "n = 12 (Ga36Nd12N48)", "note": "No value, as the rock salt phase distorted past our own limit of 0.40 Å rms."}, {"member": "n = 16 (Ga32Nd16N48)", "note": "No value, as the rock salt phase distorted past our own limit of 0.40 Å rms."}], "agreement": {"margin": 2.0, "all methods": {"on_each_member's_sign": {"agree": 2, "disagree": 0}, "on_each_pair's_order": {"agree": 1, "disagree": 0}}, "r²SCAN against r²SCAN+rVV10": {"on_each_member's_sign": {"agree": 2, "disagree": 0}, "on_each_pair's_order": {"agree": 1, "disagree": 0}, "mean_difference": 55.1, "mean_absolute_difference_as_percent_of_the_mean_size": 6.3, "mean_absolute_difference_in_changes_between_members_as_percent_of_their_mean_size": 3.2}, "PBEsol against r²SCAN+rVV10": {"on_each_member's_sign": {"agree": 2, "disagree": 0}, "on_each_pair's_order": {"agree": 1, "disagree": 0}, "mean_difference": -37.7, "mean_absolute_difference_as_percent_of_the_mean_size": 4.3, "mean_absolute_difference_in_changes_between_members_as_percent_of_their_mean_size": 31.6}, "LDA against r²SCAN+rVV10": {"on_each_member's_sign": {"agree": 2, "disagree": 0}, "on_each_pair's_order": {"agree": 1, "disagree": 0}, "mean_difference": -17.6, "mean_absolute_difference_as_percent_of_the_mean_size": 2.0, "mean_absolute_difference_in_changes_between_members_as_percent_of_their_mean_size": 31.4}, "HSE06 against r²SCAN+rVV10": {"on_each_member's_sign": {"agree": 2, "disagree": 0}, "on_each_pair's_order": {"agree": 1, "disagree": 0}, "mean_difference": 63.5, "mean_absolute_difference_as_percent_of_the_mean_size": 7.3, "mean_absolute_difference_in_changes_between_members_as_percent_of_their_mean_size": 1.4}}}, {"quantity": "the wurtzite phase's gap, in eV", "methods_and_checks": ["DFT, from structures that the learned potential PET-MAD proposed. Each semilocal functional has its own relaxations, and any other method is a single point on those of r²SCAN+rVV10. The gap counts a defect's level. The nearest checks against measurements follow. The HSE06 gap, against AlScN, AlBN, AlYN and ZnMgO films: 12% off on 13 values (mark 10%); the changes are 39% off; 7 of 8 go the right way. This missed our marks."], "members": [{"member": "n = 0 (Ga48N48)", "r²SCAN+rVV10": 2.37, "r²SCAN": 2.36, "PBEsol": 1.89, "LDA": 2.13, "HSE06": 3.26, "G₀W₀@r²SCAN": 3.6}, {"member": "n = 2 (Ga46Nd2N48)", "r²SCAN+rVV10": 2.34, "r²SCAN": 2.33, "PBEsol": 1.87, "LDA": 2.1, "HSE06": 3.21}, {"member": "n = 4 (Ga44Nd4N48)", "r²SCAN+rVV10": 2.1, "r²SCAN": 2.09, "PBEsol": 1.64, "LDA": 1.84, "HSE06": 3.0}, {"member": "n = 8 (Ga40Nd8N48)", "r²SCAN+rVV10": 1.96, "r²SCAN": 1.96, "PBEsol": 1.52, "LDA": 1.69, "HSE06": 2.83}, {"member": "n = 12 (Ga36Nd12N48)", "r²SCAN+rVV10": 1.84, "r²SCAN": 1.85, "PBEsol": 1.45, "LDA": 1.59, "HSE06": 2.66}, {"member": "n = 16 (Ga32Nd16N48)", "r²SCAN+rVV10": 1.78, "r²SCAN": 1.79, "PBEsol": 1.38, "LDA": 1.51, "HSE06": 2.58}], "agreement": {"margin": 0.03, "all methods": {"on_each_member's_sign": {"agree": 6, "disagree": 0}, "on_each_pair's_order": {"agree": 14, "disagree": 0, "too_close_to_tell": 1}}, "r²SCAN against r²SCAN+rVV10": {"on_each_member's_sign": {"agree": 6, "disagree": 0}, "on_each_pair's_order": {"agree": 14, "disagree": 0, "too_close_to_tell": 1}, "mean_difference": -0.00167, "mean_absolute_difference_as_percent_of_the_mean_size": 0.4, "mean_absolute_difference_in_changes_between_members_as_percent_of_their_mean_size": 3.7}, "PBEsol against r²SCAN+rVV10": {"on_each_member's_sign": {"agree": 6, "disagree": 0}, "on_each_pair's_order": {"agree": 14, "disagree": 0, "too_close_to_tell": 1}, "mean_difference": -0.44, "mean_absolute_difference_as_percent_of_the_mean_size": 21.3, "mean_absolute_difference_in_changes_between_members_as_percent_of_their_mean_size": 14.8}, "LDA against r²SCAN+rVV10": {"on_each_member's_sign": {"agree": 6, "disagree": 0}, "on_each_pair's_order": {"agree": 14, "disagree": 0, "too_close_to_tell": 1}, "mean_difference": -0.255, "mean_absolute_difference_as_percent_of_the_mean_size": 12.3, "mean_absolute_difference_in_changes_between_members_as_percent_of_their_mean_size": 5.4}, "HSE06 against r²SCAN+rVV10": {"on_each_member's_sign": {"agree": 6, "disagree": 0}, "on_each_pair's_order": {"agree": 14, "disagree": 0, "too_close_to_tell": 1}, "mean_difference": 0.858, "mean_absolute_difference_as_percent_of_the_mean_size": 41.6, "mean_absolute_difference_in_changes_between_members_as_percent_of_their_mean_size": 15.5}}}, {"quantity": "the barrier to uniform reversal by the layered hexagonal structure, in meV per formula unit", "methods_and_checks": ["DFT, from structures that the learned potential PET-MAD proposed. Each semilocal functional has its own relaxations, and any other method is a single point on those of r²SCAN+rVV10. A barrier is its top over the starting state, so it leaves out the larger climb from any lower structure on the way. Barriers have no measured values. The nearest checks against measurements follow, for r²SCAN+rVV10. The steepest slope of a uniform reversal's energy against its polarisation, in stress-free cells, against alloy films' coercive fields: 4.0 times as large on 9 values (mark 50%). This missed our marks. In clamped AlScN it's 6 times. Films switch by nuclei and moving walls. That slope's relative changes, against those of coercive fields: the changes are 39% off; 12 of 14 go the right way. This met our marks."], "members": [{"member": "n = 0 (Ga48N48)", "r²SCAN+rVV10": 490.2, "r²SCAN": 495.4, "PBEsol": 468.1, "LDA": 487.0, "HSE06": 489.7, "RPA@r²SCAN": 488.3}, {"member": "n = 2 (Ga46Nd2N48)", "r²SCAN+rVV10": 464.8, "r²SCAN": 469.8, "PBEsol": 438.8, "LDA": 456.8, "HSE06": 464.3}, {"member": "n = 4 (Ga44Nd4N48)", "r²SCAN+rVV10": 431.6, "r²SCAN": 435.9, "PBEsol": 403.7, "LDA": 420.7, "HSE06": 431.3}, {"member": "n = 8 (Ga40Nd8N48)", "r²SCAN+rVV10": 397.0, "r²SCAN": 397.6, "PBEsol": 365.1, "LDA": 382.2, "HSE06": 393.4}, {"member": "n = 12 (Ga36Nd12N48)", "r²SCAN+rVV10": 366.8, "r²SCAN": 364.7, "PBEsol": 333.6, "LDA": 350.4, "HSE06": 360.3}, {"member": "n = 16 (Ga32Nd16N48)", "note": "No value, as the reversed state had 1 of its 24 columns turn back."}], "agreement": {"margin": 2.0, "all methods": {"on_each_member's_sign": {"agree": 5, "disagree": 0}, "on_each_pair's_order": {"agree": 10, "disagree": 0}}, "r²SCAN against r²SCAN+rVV10": {"on_each_member's_sign": {"agree": 5, "disagree": 0}, "on_each_pair's_order": {"agree": 10, "disagree": 0}, "mean_difference": 2.6, "mean_absolute_difference_as_percent_of_the_mean_size": 0.8, "mean_absolute_difference_in_changes_between_members_as_percent_of_their_mean_size": 6.0}, "PBEsol against r²SCAN+rVV10": {"on_each_member's_sign": {"agree": 5, "disagree": 0}, "on_each_pair's_order": {"agree": 10, "disagree": 0}, "mean_difference": -28.2, "mean_absolute_difference_as_percent_of_the_mean_size": 6.6, "mean_absolute_difference_in_changes_between_members_as_percent_of_their_mean_size": 8.9}, "LDA against r²SCAN+rVV10": {"on_each_member's_sign": {"agree": 5, "disagree": 0}, "on_each_pair's_order": {"agree": 10, "disagree": 0}, "mean_difference": -10.7, "mean_absolute_difference_as_percent_of_the_mean_size": 2.5, "mean_absolute_difference_in_changes_between_members_as_percent_of_their_mean_size": 10.6}, "HSE06 against r²SCAN+rVV10": {"on_each_member's_sign": {"agree": 5, "disagree": 0}, "on_each_pair's_order": {"agree": 10, "disagree": 0}, "mean_difference": -2.28, "mean_absolute_difference_as_percent_of_the_mean_size": 0.5, "mean_absolute_difference_in_changes_between_members_as_percent_of_their_mean_size": 4.9}}}, {"quantity": "the barrier on the lowest free path found, in meV per formula unit", "methods_and_checks": ["DFT, from structures that the learned potential PET-MAD proposed. Each semilocal functional has its own relaxations, and any other method is a single point on those of r²SCAN+rVV10. A barrier is its top over the starting state, so it leaves out the larger climb from any lower structure on the way. On a free path the rows of atoms needn't reverse in step, so its barrier depends on the cell's size. The main method is r²SCAN+rVV10. The other methods have only the saddle that is highest in the main one. Barriers have no measured values. The nearest checks against measurements follow, for r²SCAN+rVV10. The steepest slope of a uniform reversal's energy against its polarisation, in stress-free cells, against alloy films' coercive fields: 4.0 times as large on 9 values (mark 50%). This missed our marks. In clamped AlScN it's 6 times. Films switch by nuclei and moving walls. That slope's relative changes, against those of coercive fields: the changes are 39% off; 12 of 14 go the right way. This met our marks."], "members": [{"member": "n = 0 (Ga48N48)", "r²SCAN+rVV10": 126.2, "r²SCAN": 120.0, "PBEsol": 118.5, "LDA": 126.6, "HSE06": 116.4}, {"member": "n = 2 (Ga46Nd2N48)", "r²SCAN+rVV10": 109.9, "r²SCAN": 103.7, "PBEsol": 103.1, "LDA": 110.4, "HSE06": 100.0}, {"member": "n = 4 (Ga44Nd4N48)", "r²SCAN+rVV10": 94.4, "r²SCAN": 88.0, "PBEsol": 88.6, "LDA": 95.3, "HSE06": 85.0}, {"member": "n = 8 (Ga40Nd8N48)", "r²SCAN+rVV10": 82.9, "r²SCAN": 76.1, "PBEsol": 79.2, "LDA": 85.2, "HSE06": 72.1}, {"member": "n = 12 (Ga36Nd12N48)", "note": "Its own record lists a doubt. The free path's top lies at 1.95 eV a cell in PET-MAD and 3.47 in r²SCAN+rVV10, where an atom has moved 0.18 Å from the path. So the search is a poor guide here, and it wasn't tested that this saddle still joins the two states.", "r²SCAN+rVV10": 71.8, "r²SCAN": 66.0, "PBEsol": 68.3, "LDA": 73.8, "HSE06": 62.4}, {"member": "n = 16 (Ga32Nd16N48)", "note": "No value, for a reason that its own record gives."}], "agreement": {"margin": 2.0, "all methods": {"on_each_member's_sign": {"agree": 5, "disagree": 0}, "on_each_pair's_order": {"agree": 10, "disagree": 0}}, "r²SCAN against r²SCAN+rVV10": {"on_each_member's_sign": {"agree": 5, "disagree": 0}, "on_each_pair's_order": {"agree": 10, "disagree": 0}, "mean_difference": -6.28, "mean_absolute_difference_as_percent_of_the_mean_size": 6.5, "mean_absolute_difference_in_changes_between_members_as_percent_of_their_mean_size": 1.6}, "PBEsol against r²SCAN+rVV10": {"on_each_member's_sign": {"agree": 5, "disagree": 0}, "on_each_pair's_order": {"agree": 10, "disagree": 0}, "mean_difference": -5.5, "mean_absolute_difference_as_percent_of_the_mean_size": 5.7, "mean_absolute_difference_in_changes_between_members_as_percent_of_their_mean_size": 8.5}, "LDA against r²SCAN+rVV10": {"on_each_member's_sign": {"agree": 5, "disagree": 0}, "on_each_pair's_order": {"agree": 10, "disagree": 0}, "mean_difference": 1.22, "mean_absolute_difference_as_percent_of_the_mean_size": 1.3, "mean_absolute_difference_in_changes_between_members_as_percent_of_their_mean_size": 3.9}, "HSE06 against r²SCAN+rVV10": {"on_each_member's_sign": {"agree": 5, "disagree": 0}, "on_each_pair's_order": {"agree": 10, "disagree": 0}, "mean_difference": -9.86, "mean_absolute_difference_as_percent_of_the_mean_size": 10.2, "mean_absolute_difference_in_changes_between_members_as_percent_of_their_mean_size": 2.4}}}, {"quantity": "the polarisation that reverses by the layered hexagonal structure, in μC/cm²", "methods_and_checks": ["DFT, from structures that the learned potential PET-MAD proposed. Each semilocal functional has its own relaxations, and any other method is a single point on those of r²SCAN+rVV10. The nearest checks against measurements follow, for r²SCAN+rVV10. The polarisation, against the remanent one of AlScN, AlBN, AlYN, AlGdN, GaScN and ZnMgO films: 7% off on 15 values (mark 10%); the changes are 37% off; 6 of 6 go the right way. This met our marks."], "members": [{"member": "n = 0 (Ga48N48)", "r²SCAN+rVV10": 134.2, "r²SCAN": 133.5, "PBEsol": 133.7, "LDA": 136.6}, {"member": "n = 2 (Ga46Nd2N48)", "r²SCAN+rVV10": 131.0, "r²SCAN": 130.4, "PBEsol": 130.6, "LDA": 133.3}, {"member": "n = 4 (Ga44Nd4N48)", "r²SCAN+rVV10": 126.8, "r²SCAN": 126.1, "PBEsol": 126.3, "LDA": 128.9}, {"member": "n = 8 (Ga40Nd8N48)", "r²SCAN+rVV10": 120.4, "r²SCAN": 119.8, "PBEsol": 119.8, "LDA": 122.3}, {"member": "n = 12 (Ga36Nd12N48)", "r²SCAN+rVV10": 113.7, "r²SCAN": 113.1, "PBEsol": 112.9, "LDA": 115.4}, {"member": "n = 16 (Ga32Nd16N48)", "note": "No value, as the reversed state had 1 of its 24 columns turn back."}], "agreement": {"margin": 0.3, "all methods": {"on_each_member's_sign": {"agree": 5, "disagree": 0}, "on_each_pair's_order": {"agree": 10, "disagree": 0}}, "r²SCAN against r²SCAN+rVV10": {"on_each_member's_sign": {"agree": 5, "disagree": 0}, "on_each_pair's_order": {"agree": 10, "disagree": 0}, "mean_difference": -0.64, "mean_absolute_difference_as_percent_of_the_mean_size": 0.5, "mean_absolute_difference_in_changes_between_members_as_percent_of_their_mean_size": 0.6}, "PBEsol against r²SCAN+rVV10": {"on_each_member's_sign": {"agree": 5, "disagree": 0}, "on_each_pair's_order": {"agree": 10, "disagree": 0}, "mean_difference": -0.56, "mean_absolute_difference_as_percent_of_the_mean_size": 0.4, "mean_absolute_difference_in_changes_between_members_as_percent_of_their_mean_size": 1.7}, "LDA against r²SCAN+rVV10": {"on_each_member's_sign": {"agree": 5, "disagree": 0}, "on_each_pair's_order": {"agree": 10, "disagree": 0}, "mean_difference": 2.08, "mean_absolute_difference_as_percent_of_the_mean_size": 1.7, "mean_absolute_difference_in_changes_between_members_as_percent_of_their_mean_size": 3.5}}}]}